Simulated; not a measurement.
{"formula": "Mo2CoB2", "space_group": "Immm", "property": "electric field gradients and quadrupole couplings", "method": {"name": "r²SCAN", "program": "dft", "known_error": "In our tests on 74 crystals, 83 quadrupole couplings of various elements lay typically 10% from the measured ones, and within 25% four times in five, though small ones can be far off."}, "notes": ["The gradients are for atoms at rest. Vzz is the tensor's principal value of largest size. A coupling is the size of eQVzz/h, for the isotope's tabulated quadrupole moment Q (Stone, IAEA, INDC(NDS)-0833, 2021)."], "caution": "Some of these results are doubtful; see the notes after them.", "structure": {"cell": {"a": 3.155, "b": 4.538, "c": 7.078}, "sites": [["Mo", "4i", 0, 0, 0.2994], ["Co", "2b", 0, 0.5, 0.5], ["B", "4g", 0, 0.2942, 0]], "relaxed_in": "r²SCAN", "starting_structure": "a calculated one from the Materials Project"}, "values": {"sites": {"Mo": {"Vzz_1e21_V_per_m2": 0.31, "asymmetry": 0.13, "isotope": "95Mo", "quadrupole_coupling_size_MHz": 0.163, "highest_NQR_line_MHz": 0.049}, "Co": {"Vzz_1e21_V_per_m2": 3.46, "asymmetry": 0.85, "isotope": "59Co", "quadrupole_coupling_size_MHz": 35.1, "highest_NQR_line_MHz": 6.95}, "B": {"Vzz_1e21_V_per_m2": -0.43, "asymmetry": 0.92, "Vzz_axis": "along a", "isotope": "11B", "quadrupole_coupling_size_MHz": 0.423, "highest_NQR_line_MHz": 0.239}}}, "ground_state": {"method": "r²SCAN", "program": "dft", "energy_above_hull_meV_per_atom": 0, "magnetic_order": "none"}, "notes_on_the_results": {"notes": ["By Löwdin's projections, B's p orbital along the axis of Vzz holds 0.93 electrons, and the two across it 0.88 each on average. These counts move charge from anions to cations, so they compare only between sites with like neighbours, and to about 0.03 electron. So small an imbalance says little about the gradient.", "At Mo and Co, a coarser mesh of k-points may change the gradient by up to a quarter, or by 0.04 × 10²¹ V/m² where it is small.", "Where the asymmetry is near 1, Vzz's sign and axis say little."]}, "run_times": {"this_property": ["r²SCAN single point with electric field gradients (5 atoms, 8,232 k-points): 19 s on 16 vCPUs (AMD EPYC).", "r²SCAN single point with electric field gradients (5 atoms, 3,600 k-points): 26 s on 4 vCPUs (AMD EPYC).", "r²SCAN single point (5 atoms, 1,728 k-points): 20 s on 4 vCPUs (Intel Xeon).", "Together these used 8.1 vCPU-minutes."]}}